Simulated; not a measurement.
{"formula": "CH7N5O3", "space_group": "P-1", "property": "electric field gradients and quadrupole couplings", "method": {"name": "r²SCAN+rVV10", "program": "dft", "known_error": "In our tests on 74 crystals, 83 quadrupole couplings of various elements lay typically 10% from the measured ones, and within 25% four times in five, though small ones can be far off."}, "notes": ["The gradients are for atoms at rest. Vzz is the tensor's principal value of largest size. A coupling is the size of eQVzz/h, for the isotope's tabulated quadrupole moment Q (Stone, IAEA, INDC(NDS)-0833, 2021). A site's number counts its element's sites in the structure's order.", "Our tests had no ²H, and no ¹⁴N in a molecule. Where water or a CH₃, NH₃ or NH₄ group turns, a measured coupling is an average, and can be far smaller.", "The remaining notes are on the crystal's structure and ground state.", "In a crystal of molecules, the gap in r²SCAN+rVV10 was typically 35 to 45% narrower than by G₀W₀ in our tests."], "caution": "Some of these results are doubtful; see the notes after them.", "values": {"sites": {"C": {"Vzz_1e21_V_per_m2": 2.62, "asymmetry": 0.16}, "H1": {"Vzz_1e21_V_per_m2": 3.6, "asymmetry": 0.16, "isotope": "2H", "quadrupole_coupling_size_MHz": 0.249, "highest_NQR_line_MHz": 0.197}, "H2": {"Vzz_1e21_V_per_m2": 3.14, "asymmetry": 0.23, "isotope": "2H", "quadrupole_coupling_size_MHz": 0.217, "highest_NQR_line_MHz": 0.175}, "H3": {"Vzz_1e21_V_per_m2": 3.46, "asymmetry": 0.17, "isotope": "2H", "quadrupole_coupling_size_MHz": 0.239, "highest_NQR_line_MHz": 0.189}, "H4": {"Vzz_1e21_V_per_m2": 3.52, "asymmetry": 0.17, "isotope": "2H", "quadrupole_coupling_size_MHz": 0.243, "highest_NQR_line_MHz": 0.193}, "H5": {"Vzz_1e21_V_per_m2": 3.26, "asymmetry": 0.18, "isotope": "2H", "quadrupole_coupling_size_MHz": 0.225, "highest_NQR_line_MHz": 0.179}, "H6": {"Vzz_1e21_V_per_m2": 3.28, "asymmetry": 0.17, "isotope": "2H", "quadrupole_coupling_size_MHz": 0.227, "highest_NQR_line_MHz": 0.18}, "H7": {"Vzz_1e21_V_per_m2": 3.4, "asymmetry": 0.15, "isotope": "2H", "quadrupole_coupling_size_MHz": 0.235, "highest_NQR_line_MHz": 0.185}, "O1": {"Vzz_1e21_V_per_m2": 21.6, "asymmetry": 0.78, "isotope": "17O", "quadrupole_coupling_size_MHz": 13.4, "highest_NQR_line_MHz": 3.67}, "O2": {"Vzz_1e21_V_per_m2": 21.2, "asymmetry": 0.83, "isotope": "17O", "quadrupole_coupling_size_MHz": 13.2, "highest_NQR_line_MHz": 3.57}, "O3": {"Vzz_1e21_V_per_m2": 21.6, "asymmetry": 0.83, "isotope": "17O", "quadrupole_coupling_size_MHz": 13.4, "highest_NQR_line_MHz": 3.64}, "N1": {"Vzz_1e21_V_per_m2": -11.6, "asymmetry": 0.49, "Vzz_axis": "at 89° to the line to its nearest atom, an H", "isotope": "14N", "quadrupole_coupling_size_MHz": 5.74, "highest_NQR_line_MHz": 5.01}, "N2": {"Vzz_1e21_V_per_m2": -8.55, "asymmetry": 0.34, "Vzz_axis": "at 85° to the line to its nearest atom, an H", "isotope": "14N", "quadrupole_coupling_size_MHz": 4.23, "highest_NQR_line_MHz": 3.53}, "N3": {"Vzz_1e21_V_per_m2": -11.6, "asymmetry": 0.82, "Vzz_axis": "at 65° to the line to its nearest atom, an H", "isotope": "14N", "quadrupole_coupling_size_MHz": 5.75, "highest_NQR_line_MHz": 5.49}, "N4": {"Vzz_1e21_V_per_m2": -7.55, "asymmetry": 0.43, "Vzz_axis": "at 84° to the line to its nearest atom, an H", "isotope": "14N", "quadrupole_coupling_size_MHz": 3.73, "highest_NQR_line_MHz": 3.2}, "N5": {"Vzz_1e21_V_per_m2": -0.3, "asymmetry": 0.72, "Vzz_axis": "at 89° to its shortest bond (to O)", "isotope": "14N", "quadrupole_coupling_size_MHz": 0.15, "highest_NQR_line_MHz": 0.14}}}, "structure": {"cell": {"a": 5.97, "b": 6.949, "c": 7.475, "alpha": 101.88, "beta": 111.02, "gamma": 102.3}, "sites": [["C", "2i", 0.0943, 0.3146, 0.063], ["H", "2i", 0.0462, 0.6694, 0.7233], ["H", "2i", 0.1188, 0.9117, 0.2099], ["H", "2i", 0.1264, 0.2844, 0.6625], ["H", "2i", 0.2448, 0.8462, 0.957], ["H", "2i", 0.2855, 0.1379, 0.7656], ["H", "2i", 0.3307, 0.5544, 0.3106], ["H", "2i", 0.4397, 0.5059, 0.1235], ["O", "2i", 0.2419, 0.6835, 0.5229], ["O", "2i", 0.3803, 0.1593, 0.4388], ["O", "2i", 0.4915, 0.9431, 0.7906], ["N", "2i", 0.0459, 0.2065, 0.876], ["N", "2i", 0.083, 0.7286, 0.8697], ["N", "2i", 0.2195, 0.2592, 0.7948], ["N", "2i", 0.3131, 0.4605, 0.1795], ["N", "2i", 0.4517, 0.8228, 0.6246]], "relaxed_in": "r²SCAN+rVV10", "starting_structure": "a measured one from the Crystallography Open Database"}, "ground_state": {"method": "r²SCAN+rVV10", "program": "dft", "energy_above_hull_meV_per_atom": 334, "magnetic_order": "none"}, "notes_on_the_results": {"notes": ["By Löwdin's projections, N1's p orbital along the axis of Vzz holds 1.68 electrons, and the two across it 1.17 each on average; N2's p orbital along the axis of Vzz holds 1.69 electrons, and the two across it 1.28 each on average; N3's p orbital along the axis of Vzz holds 1.77 electrons, and the two across it 1.18 each on average. These counts move charge from anions to cations, so they compare only between sites with like neighbours, and to about 0.03 electron. In our tests such counts followed large changes of a gradient, but not always those of about 10%.", "Where the asymmetry is near 1, Vzz's sign and axis say little.", "The remaining notes are on the crystal's structure and ground state.", "Its volume ends 7% smaller than in the measured structure from which it began. The calculation leaves out thermal and zero-point expansion."]}, "run_times": {"this_property": ["r²SCAN+rVV10 single point with electric field gradients (32 atoms, 160 k-points): 11 s on 16 vCPUs (AMD EPYC).", "r²SCAN+rVV10 single point (32 atoms, 160 k-points): 18 s on 16 vCPUs (AMD EPYC).", "Together these used 7.7 vCPU-minutes."]}}